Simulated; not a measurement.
{"formula": "HfTiAs2", "space_group": "R3m", "property": "optical response and colour of a metal", "method": {"name": "r²SCAN", "program": "dft", "known_error": "In our tests on 21 metals, its reflectance near 633 nm missed the measured one by 4 percentage points in the median, but by 19 to 28 in copper, TiN and AuAl₂, and in an earlier test by 38 in VN."}, "notes": ["The spectrum is that of independent particles, without local fields or spin–orbit coupling. The free electrons' damping isn't calculated, but taken as 0.1 eV. The transitions between bands are smeared by 0.1 eV, and their lifetimes, which would smooth peaks and dips, are left out.", "A reflectance is a flat surface's at normal incidence, and the colour is that of its mirror reflection in daylight. They and ε are means over polarisations. The film is free-standing and has that mean ε, and the sunlight is AM1.5G. The sphere is far smaller than the wavelength, and a value for a range is a mean over photon energy. The dip is the lowest clear local minimum from 390 to 750 nm, and its place is only rough."], "caution": "Some of these results are doubtful; see the notes after them.", "values": {"unscreened_plasma_energy_of_free_electrons_eV": null, "polarisation_of_plasmon_and_onset": "none, as they are those of the mean ε", "lowest_plasmon_eV": null, "interband_onset_eV": null, "reflectance_percent": {"450 nm": 49, "550 nm": 45, "633 nm": 48, "650 nm": 48}, "permittivity_at_633_nm": {"ε1": 4.2, "ε2": 18}, "dip_in_reflectance": {"wavelength_nm": 570, "reflectance_percent": 44}, "interband_ε2": {"0.5 eV": 37, "0.75 eV": 53, "1 eV": 38, "1.25 eV": 31, "1.5 eV": 24, "2 eV": 17, "3 eV": 18, "5 eV": 9.0}, "colour_CIELAB": {"L*": 73, "a*": 2, "b*": -4, "C*": 4}, "sunlight_absorbed_by_an_opaque_piece_percent": 47, "daylight_through_a_10_nm_film_percent": 27, "width_of_hyperbolic_range_eV": 0.0, "absorption_of_a_small_sphere_in_water_um2_per_um3": {"400 to 700 nm": 12, "700 to 1350 nm": 5.2}, "mean_interband_ε2_from_800_to_2500_nm": 38}, "structure": {"cell": {"a": 3.686, "c": 19.017}, "sites": [["Hf", "3a", 0, 0, 0], ["Ti", "3a", 0, 0, 0.176], ["As", "3a", 0, 0, 0.4232], ["As", "3a", 0, 0, 0.5843]], "relaxed_in": "r²SCAN", "starting_structure": "a calculated one from the Alexandria database"}, "ground_state": {"method": "r²SCAN", "program": "dft", "energy_above_hull_meV_per_atom": 66, "magnetic_order": "none"}, "notes_on_the_results": {"notes": ["In this method it is a semimetal, whose few free carriers depend on how the Fermi level is smeared. Their plasma energy comes out about 1.4 eV (1.6 across c and 1.0 along c), which is too rough to count as a value, and the plasmon gets none either.", "Up to 8 eV, the mean ε₂ of the transitions between bands has a local peak of 53 at 0.7 eV. It is already over 1 at 0.3 eV, the lowest energy that is looked at, so no onset is given.", "At 633 nm, by axis, ε is 5.1 + 15i across c and 2.4 + 24i along c. Depending on the polarisation, it reflects 44% across c and 55% along c, a contrast of 11 points.", "The absorption of a small sphere of it in water has no strong, clear peak between 0.5 and 5 eV, but rises to 54 μm² per μm³ by 5 eV. The sphere's plasmon needs ε₁ near −3.5 and a small ε₂.", "From 3.03 eV to 4.63 eV, ε₁ is negative for one polarisation and positive for another, and that is the widest of several such stretches. But to count as hyperbolic it has to be larger in size than ε₂ in both, and no such range is 0.05 eV wide. Within that stretch it comes nearest at 3.71 eV, where ε is 1.8 + 13i across c and −1.9 + 14i along c.", "The remaining notes are on the crystal's structure and ground state.", "The crystal lies 66 meV per atom above another structure of this formula, one from OQMD in space group P6_3mc."]}, "run_times": {"this_property": ["r²SCAN single point with independent-particle optics (4 atoms, 864 k-points, 68 bands, k·p interpolation between the k-points): 49 s on 4 vCPUs (Intel Xeon)."]}}